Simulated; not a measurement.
{"formula": "MgMnO2", "space_group": "P2_1/m", "property": "band gap and magnetic moments under pressure", "method": {"name": "r²SCAN+U (U = 1.7 eV on Mn), from cells of slightly less and more volume with the shape and atoms relaxed, at 0 K", "program": "dft", "known_error": "In our tests of r²SCAN on nine mostly stiff crystals without moments, the gap's dE/d ln V was on average 1.0 eV from the measured one and its dE/dP 7 meV per GPa, though a soft crystal's error per GPa can be many times that, and those tests say nothing of a magnet's slopes."}, "notes": ["The remaining notes are on the crystal's structure and ground state.", "A non-collinear magnetic order, of which none was calculated, may be lower.", "In our tests on oxides of divalent Mn or Ni, the gap in r²SCAN with a U was mostly too narrow, by up to 1.8 eV.", "r²SCAN+U can choose the wrong magnetic order, or give one to a crystal that really has none."], "caution": "The crystal's structure or ground state is in some doubt; see the notes after the results.", "structure": {"cell": {"a": 7.499, "b": 3.045, "c": 7.55, "beta": 109.65}, "sites": [["Mg", "2e", 0.0622, 0.25, 0.1827], ["Mg", "2e", 0.3106, 0.25, 0.9401], ["Mn", "2e", 0.5604, 0.25, 0.6908], ["Mn", "2e", 0.8156, 0.25, 0.4352], ["O", "2e", 0.0617, 0.25, 0.7018], ["O", "2e", 0.3053, 0.25, 0.4302], ["O", "2e", 0.5647, 0.25, 0.1749], ["O", "2e", 0.8171, 0.25, 0.9419]], "relaxed_in": "r²SCAN+U (U = 1.7 eV on Mn)", "starting_structure": "a calculated one from the Materials Project"}, "values": {"gap_slope_with_pressure_meV_per_GPa": 25.4, "gap_slope_with_log_volume_eV": -4.11, "least_direct_gap_slope_with_log_volume_eV": -4.14, "log_moment_slope_with_log_volume": 0.1, "hydrostatic_bulk_modulus_GPa": 162}, "ground_state": {"method": "r²SCAN+U", "program": "dft", "energy_above_hull_meV_per_atom": 19, "band_gap_eV": 2.84, "magnetic_order": "antiferromagnetic"}, "notes_on_the_results": {"notes": ["With 2% less and more volume (steps of 0.02 in ln V), and the shape and atoms relaxed, in the same magnetic order, the pressure changes by +3.37 and −3.10 GPa, which is a bulk modulus of 162 GPa. Each 1% of volume changes a by 0.33%, b by 0.36% and c by 0.31%, and the angles too.", "The r²SCAN+U gap changes by +83 meV when squeezed and by −82 meV when stretched, so dE/d ln V is −4.11 eV and dE/dP is 25.4 meV per GPa.", "The least direct gap changes by +83 meV when squeezed and by −82 meV when stretched, so its dE/d ln V is −4.14 eV and its dE/dP is 25.6 meV per GPa.", "The integral of the spin density's size, which is 1.20 μB per atom, changes by −0.21% when squeezed and by +0.20% when stretched, so d ln m/d ln V is 0.10.", "The remaining notes are on the crystal's structure and ground state.", "In its magnetic order, a distortion shifts atoms by up to 0.03 Å, which is averaged out in the structure that is given."]}, "run_times": {"this_property": ["r²SCAN+U relaxation in a fixed cell, 9 runs (32 atoms, 120 k-points, spin-polarised): from 68 s (1 step) to 3.8 min (4 steps) on 16 vCPUs (Intel Xeon), summing to 21 min.", "r²SCAN+U single point with band energies, 3 runs (32 atoms, 120 k-points, bands at 76 k-points, spin-polarised): 38 s to 1.8 min each on 16 vCPUs (Intel Xeon), summing to 3.5 min.", "Together these used 6.5 vCPU-hours."]}}